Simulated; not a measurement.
{"formula": "CaYPt", "space_group": "C2/m", "property": "orbital make-up of the electronic states", "method": {"name": "r²SCAN, with Löwdin's projections of the states", "program": "our DFT code", "known_error": "In our tests on 61 crystals, our DFT code and VASP agreed within 0.05 eV on a centre and 1 point on a share nine times in ten, but another choice of orbitals often changes a share by 10 to 60% of itself, and typically moves a centre by 0.1 eV, or by 0.3 for an early metal's d and 0.7 for a metal's p."}, "notes": ["Our DFT code projects the states on free atoms' orbitals, made orthogonal by Löwdin's method, and our own script averages over energy, so counts and shares are approximate.", "A shell's centre is the mean energy of the middle 80% of its filled states, over all its element's atoms, and its marks are the means around their 10% and 90% points. Its count includes its share of the bonds, so a formally empty shell has one too.", "Energies are from the Fermi level, and states are counted down to −12 eV, or −17 for Y 4d. A shell may have gaps between its marks, so its centre is a mean and needn't be a level. Weight in a distant band can pull a mark far out, and the centre too.", "Densities of states are of both spins, and are converged to about 5%, except beside narrow peaks and in dips. Those at the Fermi level are averaged over about 0.1 eV, so beside a steep edge they take in its tail.", "The rest of the states lies in shells that aren't named, such as most elements' outer s, or in no orbital, as between the atoms. Most metals' empty p shells aren't projected on, so their neighbours' counts and shares take in part of that weight.", "The empty d shell of Ca is projected on for the shares, and not for the counts.", "The d shells of Ca and Y are wide enough to take in part of the neighbours' states, so their weight in the filled states and at the Fermi level can be too high.", "These states are calculated without spin–orbit coupling, which would split Pt 5d."], "structure": {"cell": {"a": 7.238, "b": 8.408, "c": 5.867, "beta": 100.89}, "sites": [["Ca", "4i", 0.2261, 0, 0.4343], ["Y", "4g", 0, 0.294, 0], ["Pt", "4i", 0.1819, 0, 0.9187]], "relaxed_in": "r²SCAN", "starting_structure": "a calculated one from the Alexandria database"}, "values": {"filled_shells": {"Y 4d": {"electrons_per_atom": 2.1, "centre_eV": -2.15, "lower_mark_eV": -4.4, "upper_mark_eV": -0.2}, "Pt 5d": {"electrons_per_atom": 9.2, "centre_eV": -3.54, "lower_mark_eV": -4.3, "upper_mark_eV": -2.8}}, "states_at_the_fermi_level_per_eV_per_atom": 0.9, "mean_states_per_eV_per_atom_in_ranges_from_the_fermi_level": {"−1.5 to 0 eV": 0.51, "−0.3 to 0 eV": 0.69, "0 to 0.3 eV": 0.83, "0 to 1.5 eV": 0.85}, "shares_at_the_fermi_level_percent": {"Y 4d": 48, "Ca 3d": 19, "Pt 5d": 4, "the rest": 28}, "states_at_the_fermi_level_per_eV_per_atom_of_its_element": {"Ca 3d": 0.51, "Y 4d": 1.31, "Pt 5d": 0.11}}, "ground_state": {"method": "r²SCAN", "program": "our DFT code", "energy_above_hull_meV_per_atom": 62, "magnetic_order": "none"}, "notes_on_the_results": {"notes": ["Within 1.5 eV of the Fermi level the density of states, per eV and atom and averaged over about 0.1 eV, is highest (1.12) at +1.40 eV. Within 1.5 eV of the Fermi level it is lowest (0.36) at −1.45 eV.", "The remaining notes are on the crystal's structure and ground state.", "Another structure of this formula, one from OQMD in space group Pnma, lies 52 meV per atom below the crystal."]}, "run_times": {"this_property": ["Our DFT code, r²SCAN single point with density of states, 2 runs (6 atoms, 294 k-points, 12×12×12 k-mesh for the density of states): 25 to 31 s each on 16 vCPUs (Intel Xeon).", "Of these, the runs added for the analysis of the shells (methods run: r²SCAN) used 8.3 vCPU-minutes.", "Of these, the runs added for the analysis of the Fermi level (methods run: r²SCAN) used 6.7 vCPU-minutes.", "A calculation may also rest on runs that weren't added for it."]}}